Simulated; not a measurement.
{"formula": "C20H24CdCl2N4O10", "space_group": "P-1", "property": "electric field gradients and quadrupole couplings", "method": {"name": "r²SCAN+rVV10", "program": "dft", "known_error": "In our tests on 74 crystals, 83 quadrupole couplings of various elements lay typically 10% from the measured ones, and within 25% four times in five, though small ones can be far off."}, "notes": ["The gradients are for atoms at rest. Vzz is the tensor's principal value of largest size. A coupling is the size of eQVzz/h, for the isotope's tabulated quadrupole moment Q (Stone, IAEA, INDC(NDS)-0833, 2021). A site's number counts its element's sites in the structure's order.", "Our tests had no ²H, and no ¹⁴N in a molecule. Where water or a CH₃, NH₃ or NH₄ group turns, a measured coupling is an average, and can be far smaller.", "The remaining notes are on the crystal's structure and ground state.", "In a crystal of molecules, the gap in r²SCAN+rVV10 was typically 35 to 45% narrower than by G₀W₀ in our tests."], "caution": "Some of these results are doubtful; see the notes after them.", "structure": {"cell": {"a": 6.998, "b": 9.335, "c": 9.578, "alpha": 79.94, "beta": 82.43, "gamma": 70.52}, "sites": [["N", "2i", 0.044, 0.1962, 0.0895], ["N", "2i", 0.2738, 0.1955, 0.455], ["H", "2i", -0.0122, 0.1688, 0.4648], ["H", "2i", 0.0427, 0.5631, 0.2198], ["H", "2i", 0.145, 0.0504, 0.5974], ["H", "2i", 0.0552, 0.3655, 0.5531], ["H", "2i", 0.1985, 0.0079, 0.4187], ["H", "2i", 0.2803, 0.2773, 0.6436], ["H", "2i", 0.2503, 0.5371, 0.7118], ["H", "2i", 0.3259, 0.1842, 0.9857], ["H", "2i", 0.3368, 0.4205, 0.0672], ["H", "2i", 0.2816, 0.4105, 0.4854], ["H", "2i", 0.4317, 0.663, 0.6237], ["H", "2i", 0.4465, 0.0712, 0.303], ["Cd", "1a", 0, 0, 0], ["C", "2i", 0.0439, 0.4582, 0.1852], ["C", "2i", 0.115, 0.7303, 0.8262], ["C", "2i", 0.1192, 0.5976, 0.7764], ["C", "2i", 0.144, 0.099, 0.4853], ["C", "2i", 0.2017, 0.249, 0.0533], ["C", "2i", 0.2076, 0.3803, 0.0993], ["C", "2i", 0.2206, 0.3204, 0.539], ["C", "2i", 0.281, 0.8023, 0.7902], ["C", "2i", 0.4304, 0.7544, 0.6792], ["C", "2i", 0.4295, 0.1672, 0.3586], ["O", "2i", 0.1054, 0.812, 0.2117], ["O", "2i", 0.2775, 0.9083, 0.8578], ["O", "2i", 0.3348, 0.6517, 0.3776], ["O", "2i", 0.4192, 0.8535, 0.2221], ["O", "2i", 0.4145, 0.6341, 0.1317], ["Cl", "2i", 0.3217, 0.7367, 0.2355]], "relaxed_in": "r²SCAN+rVV10", "starting_structure": "a measured one from the Crystallography Open Database"}, "values": {"sites": {"N1": {"Vzz_1e21_V_per_m2": -7.17, "asymmetry": 0.17, "isotope": "14N", "quadrupole_coupling_size_MHz": 3.54, "highest_NQR_line_MHz": 2.81}, "N2": {"Vzz_1e21_V_per_m2": -6.24, "asymmetry": 0.08, "isotope": "14N", "quadrupole_coupling_size_MHz": 3.08, "highest_NQR_line_MHz": 2.38}, "H1": {"Vzz_1e21_V_per_m2": 2.68, "asymmetry": 0.09, "isotope": "2H", "quadrupole_coupling_size_MHz": 0.185, "highest_NQR_line_MHz": 0.143}, "H2": {"Vzz_1e21_V_per_m2": 2.8, "asymmetry": 0.04, "isotope": "2H", "quadrupole_coupling_size_MHz": 0.194, "highest_NQR_line_MHz": 0.147}, "H3": {"Vzz_1e21_V_per_m2": 2.71, "asymmetry": 0.09, "isotope": "2H", "quadrupole_coupling_size_MHz": 0.187, "highest_NQR_line_MHz": 0.145}, "H4": {"Vzz_1e21_V_per_m2": 2.72, "asymmetry": 0.09, "isotope": "2H", "quadrupole_coupling_size_MHz": 0.188, "highest_NQR_line_MHz": 0.145}, "H5": {"Vzz_1e21_V_per_m2": 2.72, "asymmetry": 0.1, "isotope": "2H", "quadrupole_coupling_size_MHz": 0.188, "highest_NQR_line_MHz": 0.146}, "H6": {"Vzz_1e21_V_per_m2": 2.66, "asymmetry": 0.08, "isotope": "2H", "quadrupole_coupling_size_MHz": 0.183, "highest_NQR_line_MHz": 0.141}, "H7": {"Vzz_1e21_V_per_m2": 2.87, "asymmetry": 0.07, "isotope": "2H", "quadrupole_coupling_size_MHz": 0.198, "highest_NQR_line_MHz": 0.152}, "H8": {"Vzz_1e21_V_per_m2": 2.71, "asymmetry": 0.08, "isotope": "2H", "quadrupole_coupling_size_MHz": 0.187, "highest_NQR_line_MHz": 0.144}, "H9": {"Vzz_1e21_V_per_m2": 2.86, "asymmetry": 0.03, "isotope": "2H", "quadrupole_coupling_size_MHz": 0.197, "highest_NQR_line_MHz": 0.15}, "H10": {"Vzz_1e21_V_per_m2": 2.71, "asymmetry": 0.09, "isotope": "2H", "quadrupole_coupling_size_MHz": 0.187, "highest_NQR_line_MHz": 0.144}, "H11": {"Vzz_1e21_V_per_m2": 2.96, "asymmetry": 0.14, "isotope": "2H", "quadrupole_coupling_size_MHz": 0.204, "highest_NQR_line_MHz": 0.16}, "H12": {"Vzz_1e21_V_per_m2": 2.64, "asymmetry": 0.05, "isotope": "2H", "quadrupole_coupling_size_MHz": 0.183, "highest_NQR_line_MHz": 0.139}, "Cd": {"Vzz_1e21_V_per_m2": -16.8, "asymmetry": 0.91}, "C1": {"Vzz_1e21_V_per_m2": 3.84, "asymmetry": 0.06}, "C2": {"Vzz_1e21_V_per_m2": 2.45, "asymmetry": 0.8}, "C3": {"Vzz_1e21_V_per_m2": 3.15, "asymmetry": 0.13}, "C4": {"Vzz_1e21_V_per_m2": 3.43, "asymmetry": 0.08}, "C5": {"Vzz_1e21_V_per_m2": 3.24, "asymmetry": 0.86}, "C6": {"Vzz_1e21_V_per_m2": 3.6, "asymmetry": 0.14}, "C7": {"Vzz_1e21_V_per_m2": 3.36, "asymmetry": 0.11}, "C8": {"Vzz_1e21_V_per_m2": 3.7, "asymmetry": 0.6}, "C9": {"Vzz_1e21_V_per_m2": -0.51, "asymmetry": 0.7}, "C10": {"Vzz_1e21_V_per_m2": 3.73, "asymmetry": 0.88}, "O1": {"Vzz_1e21_V_per_m2": 20.0, "asymmetry": 0.1, "isotope": "17O", "quadrupole_coupling_size_MHz": 12.4, "highest_NQR_line_MHz": 3.7}, "O2": {"Vzz_1e21_V_per_m2": -12.1, "asymmetry": 0.73, "isotope": "17O", "quadrupole_coupling_size_MHz": 7.51, "highest_NQR_line_MHz": 2.08}, "O3": {"Vzz_1e21_V_per_m2": 19.6, "asymmetry": 0.03, "isotope": "17O", "quadrupole_coupling_size_MHz": 12.1, "highest_NQR_line_MHz": 3.64}, "O4": {"Vzz_1e21_V_per_m2": 19.5, "asymmetry": 0.02, "isotope": "17O", "quadrupole_coupling_size_MHz": 12.1, "highest_NQR_line_MHz": 3.62}, "O5": {"Vzz_1e21_V_per_m2": 19.4, "asymmetry": 0.03, "isotope": "17O", "quadrupole_coupling_size_MHz": 12.0, "highest_NQR_line_MHz": 3.6}, "Cl": {"Vzz_1e21_V_per_m2": 1.03, "asymmetry": 0.44, "Vzz_axis": "towards a neighbouring O", "isotope": "35Cl", "quadrupole_coupling_size_MHz": 2.04, "highest_NQR_line_MHz": 1.05}}}, "ground_state": {"method": "r²SCAN+rVV10", "program": "dft", "energy_above_hull_meV_per_atom": 494, "magnetic_order": "none"}, "notes_on_the_results": {"notes": ["By Löwdin's projections, Cl's p orbital along the axis of Vzz holds 1.02 electrons, and the two across it 1.00 each on average. These counts move charge from anions to cations, so they compare only between sites with like neighbours, and to about 0.03 electron. In our tests an imbalance of under 0.2 electron followed the gradient poorly.", "Where the asymmetry is near 1, Vzz's sign and axis say little.", "The remaining notes are on the crystal's structure and ground state.", "Its volume ends 8% smaller than in the measured structure from which it began. The calculation leaves out thermal and zero-point expansion."]}, "run_times": {"this_property": ["r²SCAN+rVV10 single point with electric field gradients (61 atoms, 72 k-points): 33 s on 16 vCPUs (Intel Xeon).", "r²SCAN+rVV10 single point (61 atoms, 72 k-points): 33 s on 16 vCPUs (AMD EPYC).", "Together these used 18 vCPU-minutes."]}}